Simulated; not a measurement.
{"formula": "V3SeI7", "space_group": "P1", "property": "effective masses", "method": {"name": "r²SCAN+U+rVV10 without spin–orbit coupling or phonons, as the bare bands' conductivity masses, averaged over each edge's carriers at 300 K", "program": "The DFT code and BoltzTraP2 26.3.1"}, "notes": ["A carrier's mass is the harmonic mean over directions.", "The distance to the next band is the least at one k-point, among the states within 0.1 eV of the edge.", "A density-of-states mass is that of one band with both spins which would hold as many carriers.", "The moments are held in their order, which a real crystal may have lost at 300 K. Another order, even of nearly the same energy, can halve or double a heavy mass.", "These masses can depend strongly on the U, and with the same U two codes differed by a quarter in one of our tests. Real carriers in such a crystal may hop as small polarons, which are left out.", "Coordinates of k are in the reciprocal axes of the conventional cell.", "The remaining notes are on the crystal's structure and ground state.", "In our tests on five chlorides and bromides, the gap in r²SCAN with a U was up to 1.5 eV too narrow.", "With spin–orbit coupling a gap in r²SCAN+U+rVV10 is usually too narrow, so it needn't be nearer the real one than the gap without.", "r²SCAN+U+rVV10 can choose the wrong magnetic order, or give one to a crystal that really has none.", "With a U, an order of the d orbitals can distort a crystal far more than it really does."], "caution": "Some of these results are doubtful; see the notes after them.", "values": {"electron_mass_mₑ": 4.3, "electron_masses_by_direction_mₑ": {"at 16° from c": 2.8, "at 13° from the normal to the ac plane": 3.7, "at 17° from a": 15}, "electron_mass_within_layers_mₑ": 3.3, "electron_density_of_states_mass_mₑ": 3.5, "effective_density_of_conduction_states_at_300_K_per_cm3": 1.7e+20, "conduction_bottom_at": "near k = (−0.31, 0.5, 0.03)", "distance_to_the_next_conduction_band_of_its_spin_eV": 0.07, "distance_to_the_conduction_bottom_of_the_other_spin_eV": 1.41, "hole_mass_mₑ": 2.3, "hole_masses_by_direction_mₑ": {"at 22° from the normal to the ab plane": 1.3, "at 13° from b": 2.3, "at 18° from the normal to the bc plane": 8.1}, "hole_mass_within_layers_mₑ": 1.7, "hole_density_of_states_mass_mₑ": 3.6, "effective_density_of_valence_states_at_300_K_per_cm3": 1.7e+20, "valence_top_at": "near k = (0.27, 0.06, −0.13)", "distance_to_the_next_valence_band_of_its_spin_eV": 0.02, "distance_to_the_valence_top_of_the_other_spin_eV": 0.17}, "structure": {"cell": {"a": 6.594, "b": 7.835, "c": 7.887, "alpha": 60.44, "beta": 89.31, "gamma": 89.41}, "sites": [["V", "1a", 0, 0, 0], ["V", "1a", 0.0056, 0.4836, 0.5144], ["V", "1a", 0.0139, 0.4768, 0.9932], ["Se", "1a", 0.2062, 0.3265, 0.8336], ["I", "1a", 0.2371, 0.8218, 0.3329], ["I", "1a", 0.2397, 0.8216, 0.8426], ["I", "1a", 0.2432, 0.3218, 0.3387], ["I", "1a", 0.7523, 0.1589, 0.1676], ["I", "1a", 0.7555, 0.6511, 0.6709], ["I", "1a", 0.7572, 0.1573, 0.6762], ["I", "1a", 0.76, 0.6537, 0.1702]], "relaxed_in": "r²SCAN+U+rVV10 (U = 1 eV on V)", "starting_structure": "a calculated one, made by putting other elements into a structure from the Materials Project or the Crystallography Open Database and relaxing it with the learned potential PET-OMat"}, "ground_state": {"method": "r²SCAN+U+rVV10", "program": "dft", "energy_above_hull_meV_per_atom": 56, "magnetic_order": "ferromagnetic", "kind_of_order_is_decided_in_this_method": false}, "notes_on_the_results": {"notes": ["Spin–orbit coupling, which is left out, takes much of r²SCAN+U+rVV10's gap, so the real masses may be far from these, and even several times lighter.", "HSE06 puts the conduction bottom at zone-boundary point k = (0.5, 0, 0), so the electrons' masses may differ from these.", "HSE06 puts the valence top at Γ, so the holes' masses may differ from these.", "The gap of these bands, 0.57 eV, is well under HSE06's, 1.35, but HSE06 can overstate the gaps of such compounds, so either may be the nearer.", "The real crystal may be a metal, without these band edges.", "The remaining notes are on the crystal's structure and ground state.", "The crystal's relaxation began in space group P3m1 with 11 atoms in the primitive cell, and didn't keep that symmetry.", "Relaxing the crystal in its magnetic order failed or led to another order, so its structure is not its own minimum."], "on_the_method": {"known_error": "We have no test on magnets or on bands as narrow as its electrons', whose masses depend strongly on the functional and the U, and whose real carriers often hop as small polarons."}}, "run_times": {"this_property": ["r²SCAN+U+rVV10 single point with band energies, 6 runs (11 atoms, 120 k-points, spin-polarised): from 1.8 min (bands at 2 k-points) to 3.7 min (bands at 320 k-points) on 16 vCPUs (Intel Xeon), summing to 15 min.", "BoltzTraP2, band interpolation and Boltzmann transport (11 atoms, 10 bands, 597 irreducible k-points): 9 s on 4 vCPUs (Intel Xeon).", "Together these used 4.0 vCPU-hours."]}}